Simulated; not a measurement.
{"formula": "BP", "space_group": "F-43m", "property": "a dopant's or impurity's charge states, levels and formation energy", "of": {"defect": "Bi on B's site"}, "series": ["Guests on B's site in BP (F-43m)", "Bi on B's site in different crystals"], "results": {"r²SCAN": {"method": {"name": "r²SCAN supercell at one k-point, searched from several starting structures in PBEsol, corrected for its size, and set against HSE06's band edges, with the energies of the states that are stable or nearly so from a larger supercell of 128 atoms at four k-points", "program": "VASP 6.6.1 for the supercells and the alignment of the band edges, and our DFT code for the host's permittivities, gap in HSE06 and competing phases, with our own scripts for the search, the relaxations and the size correction", "known_error": "As it's run here, against 16 measured levels of s and p elements on a site (12 in Si or Ge), this method was 0.09 eV off on average, or 7% of the gap (34% at worst), where guessing mid-gap is 31% off. That passed our mark. It gave no value for 2 more. The tests of the method as it's run here weren't blind: the calculation, and our rules for which values count, were refined after results on those cases had been seen, though nothing was fitted to them. Formation energies were checked only for 8 interstitial 3d metals in Si, and were 0.43 eV (16%) from measured ones on average, and mostly too low.", "formation_energies": "They are VASP's, all lowered by 0.12 eV, which is our DFT code's difference from it on single points at a charge of +1, each with its own elements. That is because VASP's PAW files here are lighter."}, "values": {"host_band_gap_in_HSE06_eV": 1.96, "stable_charges": [2, 1, 0], "further_charges_may_be_stable": true, "transition_levels": [{"charges": "+2/+1", "above_valence_band_eV": 0.76, "below_conduction_band_eV": 1.2}, {"charges": "+1/0", "above_valence_band_eV": 1.33, "below_conduction_band_eV": 0.63}], "formation_energy_with_fermi_level_at_valence_band_top_eV": {"+2": 5.09, "+1": 5.85, "0": 7.18}, "formation_energy_with_fermi_level_in_mid_gap_eV": 6.83, "growth_for_these_energies": {"favours_the_defect": "most", "chemical_potentials_from_elements_at_0_K_eV": {"Bi": 0.0, "B": -0.96}, "in_equilibrium_with": ["elemental Bi", "elemental P"]}, "unpaired_electrons": {"+2": 0, "+1": 1, "0": 0}, "capture_of_a_carrier": {"check_of_the_relaxation_energy": {"method": "r²SCAN in VASP, on its own structures, corrected for each cell's size", "in_the_first_supercell_at_one_k_point_eV": 0.08, "in_128_atoms_with_four_k_points_eV": 0.06}, "charge_before": 2, "captures": "electron", "zero_phonon_line_eV": 1.2, "relaxation_energy_eV": 0.08, "mean_phonon_energy_meV": null, "huang_rhys_factor": null, "classical_barrier_to_nonradiative_capture_eV": null, "emission_peak_if_radiative_eV": 1.12, "emission_width_at_300_K_eV": 0.15}}, "bader_charges": {"method": "Bader's partition of r²SCAN's density in our DFT code, on VASP's structures and spins, in units of e. They are usually much smaller than formal charges.", "by_the_cell's_charge": {"+2": {"guest": 0.71, "atom_that_it_replaces": 0.68, "nearest_neighbours": [{"element": "P", "count": 4, "mean_charge": -0.85, "in_the_perfect_crystal": -0.68}]}, "+1": {"guest": 0.69, "atom_that_it_replaces": 0.68, "nearest_neighbours": [{"element": "P", "count": 4, "mean_charge": -0.91, "in_the_perfect_crystal": -0.68}]}, "0": {"guest": 0.72, "atom_that_it_replaces": 0.68, "nearest_neighbours": [{"element": "P", "count": 4, "mean_charge": -0.88, "in_the_perfect_crystal": -0.68}]}}}, "second_code": {"method": "Our DFT code repeated the stable states in r²SCAN as single points on VASP's structures and spins, with its own PAW files and its own energies of the elements. It then searched each for a lower electronic state, with the spin free and the atoms held. The structures, the band edges, any change in a larger supercell and any hydrogen-like estimate are taken from the first calculation, so those aren't checked.", "levels_above_valence_band": {"(+2/+1)": {"VASP_eV": 0.76, "dft_eV": 0.77, "difference_as_percent_of_the_gap": 0.9}, "(+1/0)": {"VASP_eV": 1.33, "dft_eV": 1.33, "difference_as_percent_of_the_gap": -0.2}}, "formation_energy_from_the_elements_in_mid_gap": {"VASP_eV": 7.92, "dft_eV": 7.8, "difference_as_percent": -1.5}, "search_by_charge": {"+2": "It found no state more than 0.05 eV lower.", "+1": "It found no state more than 0.05 eV lower.", "0": "It found no state more than 0.05 eV lower."}}, "g0w0": {"method": "Our DFT code ran G₀W₀ from r²SCAN, without spin–orbit coupling, on the host's own cell, with a k-mesh of 5×5×5, and on the defect's closed shells, with the supercell's 54 sites and one k-point. A closed shell's quasiparticle gives the level with the atoms held, and our own code corrects that for the cell's size, taking its charge as a point. VASP's energy of the relaxation that follows is added where an electron leaves, and subtracted where one arrives. A level that takes several electrons at once is the mean of its steps. These levels weren't converged in the cell's size or checked against measurements, and a d or f level can depend strongly on the functional from which G₀W₀ starts.", "host's_gap_eV": 2.15, "levels": {"(+2/+1)": {"r²SCAN's_level_as_percent_of_HSE06's_gap": 39, "G₀W₀'s_level_above_its_valence_band_eV": 0.83, "as_percent_of_its_gap": 38, "steps": [{"from_charge": 2, "to_charge": 1, "G₀W₀'s_level_with_the_atoms_held_eV": 0.98, "r²SCAN's_relaxation_energy_eV": 0.08, "change_in_a_larger_supercell_eV": -0.07}]}, "(+1/0)": {"r²SCAN's_level_as_percent_of_HSE06's_gap": 68, "G₀W₀'s_level_above_its_valence_band_eV": 1.41, "as_percent_of_its_gap": 66, "steps": [{"from_charge": 0, "to_charge": 1, "G₀W₀'s_level_with_the_atoms_held_eV": 1.16, "r²SCAN's_relaxation_energy_eV": 0.23, "change_in_a_larger_supercell_eV": 0.01}]}}}}, "HSE06": {"method": {"name": "HSE06 supercell at one k-point, with the atoms relaxed from where r²SCAN left them after a search in PBEsol, and corrected for its size, with r²SCAN's changes of energy in a larger supercell of 128 atoms at four k-points", "program": "Our DFT code, after the semilocal runs in VASP 6.6.1, with our own scripts for the search, the relaxations and the size correction", "known_error": "As it's run here, against 18 measured levels of s and p elements on a site (13 in Si or Ge), this method was 0.08 eV off on average, or 9% of the gap (36% at worst), and mostly too high, where guessing mid-gap is 32% off. That passed our mark. The tests of the method as it's run here weren't blind: the calculation, and our rules for which values count, were refined after results on those cases had been seen, though nothing was fitted to them."}, "values": {"host_band_gap_eV": 1.96, "stable_charges": [2, 1, 0], "further_charges_may_be_stable": true, "transition_levels": [{"charges": "+2/+1", "above_valence_band_eV": 0.83, "below_conduction_band_eV": 1.13}, {"charges": "+1/0", "above_valence_band_eV": 1.3, "below_conduction_band_eV": 0.66}], "capture_of_a_carrier": {"check_of_the_relaxation_energy": {"method": "r²SCAN in VASP, on its own structures, corrected for each cell's size", "in_the_first_supercell_at_one_k_point_eV": 0.08, "in_128_atoms_with_four_k_points_eV": 0.06}, "charge_before": 2, "captures": "electron", "zero_phonon_line_eV": 1.13, "relaxation_energy_eV": 0.1, "mean_phonon_energy_meV": 63, "huang_rhys_factor": 1.5, "classical_barrier_to_nonradiative_capture_eV": 2.83, "emission_peak_if_radiative_eV": 1.04, "emission_width_at_300_K_eV": 0.2}}}, "DD-RSH-CAM": {"method": {"name": "DD-RSH-CAM supercell at one k-point, with the atoms relaxed from where r²SCAN left them after a search in PBEsol, and corrected for its size, with r²SCAN's changes of energy in a larger supercell of 128 atoms at four k-points", "program": "Our DFT code, after the semilocal runs in VASP 6.6.1, with our own scripts for the search, the relaxations and the size correction", "known_error": "As it's run here, against 16 measured levels of s and p elements on a site (13 in Si or Ge), this method was 0.10 eV off on average, or 10% of the gap (42% at worst), and mostly too high, where guessing mid-gap is 31% off. That passed our mark. It gave no value for 2 more. The tests of the method as it's run here weren't blind: the calculation, and our rules for which values count, were refined after results on those cases had been seen, though nothing was fitted to them."}, "values": {"host_band_gap_eV": 1.95, "stable_charges": [2, 1, 0], "further_charges_may_be_stable": true, "transition_levels": [{"charges": "+2/+1", "above_valence_band_eV": 0.79, "below_conduction_band_eV": 1.16}, {"charges": "+1/0", "above_valence_band_eV": 1.28, "below_conduction_band_eV": 0.67}], "capture_of_a_carrier": {"check_of_the_relaxation_energy": {"method": "r²SCAN in VASP, on its own structures, corrected for each cell's size", "in_the_first_supercell_at_one_k_point_eV": 0.08, "in_128_atoms_with_four_k_points_eV": 0.06}, "charge_before": 2, "captures": "electron", "zero_phonon_line_eV": 1.16, "relaxation_energy_eV": 0.09, "mean_phonon_energy_meV": null, "huang_rhys_factor": null, "classical_barrier_to_nonradiative_capture_eV": null, "emission_peak_if_radiative_eV": 1.07, "emission_width_at_300_K_eV": 0.16}}}}, "agreement": "The functionals r²SCAN, HSE06 and DD-RSH-CAM agree that this defect can turn positive (a donor level), and that it is stable at a charge of +2, +1 and 0. A level counts here however deep it is, and needn't dope the crystal. Further charges may be stable in each. Of the levels that can be compared, (+2/+1) differs most: r²SCAN, HSE06 and DD-RSH-CAM put it 39%, 42% and 41% of the way up their gaps, and differ by 3% of the gap. These results aren't independent: the hybrids start from r²SCAN's structures and spins, or from each other's, and try no other charge, and r²SCAN takes HSE06's band edges.", "formation_energy_from_the_elements_in_mid_gap": {"about": "The guest comes from its element at 0 K, and any atom that it replaces returns to its own, so no compound limits their chemical potentials. The Fermi level is in the middle of HSE06's gap, and each method has its own lowest charge there. The elements have r²SCAN's structures and magnetic orders in each method, but for weak moments and moves worth under 0.05 eV, and any change that r²SCAN found in a larger supercell is added in each. Unless it's noted otherwise, the r²SCAN and rev-vdW-DF2 values are VASP's, shifted by our DFT code's difference from it on single points in r²SCAN. The HSE06 value comes from the same code and supercells as its levels, with no dispersion forces. The rev-vdW-DF2 value comes from single points in VASP on r²SCAN's structures and spins, at each charge within 0.5 eV of the lowest in r²SCAN. HSE06's and rev-vdW-DF2's formation energies haven't been checked against measurements.", "r²SCAN": {"program": "VASP, shifted towards our DFT code", "charge": 1, "energy_eV": 7.8}, "HSE06": {"program": "our DFT code", "charge": 1, "energy_eV": 7.66, "by_charge_with_fermi_level_at_valence_band_top_eV": {"+2": 5.85, "+1": 6.68, "0": 7.98}}, "rev-vdW-DF2": {"program": "VASP, shifted towards our DFT code", "charge": 1, "energy_eV": 7.58}, "agreement": {"on_the_sign": "they agree", "spread_eV": 0.22, "spread_as_percent_of_the_mean_size": 3}}, "explaining_quantities": {"about": "These are for the first supercell, and the charges that came out stable, except those whose energy is only an estimate. Each functional relaxes from the last one's structure, and stops once it's predicted to gain under 8 meV more (16 in r²SCAN, after its first step), so distances may be a few hundredths of an Å off its own minimum, or still the last one's. One k-point can split bonds that should be equal, by as much as 6% for a soft centre in a narrow gap, and so a splitting of that size doesn't show a real distortion. A guest's move off its site may be false too. Orbitals are Kohn–Sham ones at the supercell's one k-point, which misses the band edges, and count from that functional's own valence-band top with no correction for the cell's charge, so they aren't transition levels. The nearest atoms needn't all be bonded.", "host_band_edges_on_r²SCAN's_structure_with_the_mean_potentials_aligned": {"r²SCAN": {"valence_band_top_eV": 0.0, "conduction_band_bottom_eV": 1.44}, "HSE06": {"valence_band_top_eV": -0.38, "conduction_band_bottom_eV": 1.58}}, "host_static_permittivity_in_r²SCAN_principal_values": [8.8, 8.8, 8.8], "r²SCAN": {"moments_and_shares": "within VASP's atomic spheres", "nearest_atoms_of_the_replaced_atom_Å": {"P": [1.96, 1.96, 1.97, 1.97]}, "by_charge": {"+2": {"nearest_atoms_Å": {"P": [2.37, 2.38, 2.38, 2.39]}, "guest_off_its_site_Å": 0.09, "largest_move_of_a_host_atom_Å": 0.46, "the_cell's_moment_μB": 0, "highest_filled_orbital": {"eV": -0.33, "percent_on_the_guest": 6}, "lowest_empty_orbital": {"eV": 1.16, "percent_on_the_guest": 15}}, "+1": {"nearest_atoms_Å": {"P": [2.41, 2.41, 2.41, 2.41]}, "guest_off_its_site_Å": 0.13, "largest_move_of_a_host_atom_Å": 0.52, "the_cell's_moment_μB": 1, "moment_on_the_guest_μB": 0.0, "highest_filled_orbital": {"eV": 0.95, "percent_on_the_guest": 14}, "lowest_empty_orbital": {"eV": 1.34, "percent_on_the_guest": 13}}, "0": {"nearest_atoms_Å": {"P": [2.42, 2.43, 2.45, 2.53], "B": [2.99, 3.01, 3.01]}, "guest_off_its_site_Å": 0.36, "largest_move_of_a_host_atom_Å": 0.93, "the_cell's_moment_μB": 0, "highest_filled_orbital": {"eV": 0.85, "percent_on_the_guest": 14}, "lowest_empty_orbital": {"eV": 1.97, "percent_on_the_guest": 10}}}}, "HSE06": {"moments_and_shares": "Hirshfeld's and Voronoi's, in our DFT code", "nearest_atoms_of_the_replaced_atom_Å": {"P": [1.96, 1.96, 1.97, 1.97]}, "by_charge": {"+2": {"nearest_atoms_Å": {"P": [2.36, 2.36, 2.37, 2.37]}, "guest_off_its_site_Å": 0.08, "largest_move_of_a_host_atom_Å": 0.45, "the_cell's_moment_μB": 0, "highest_filled_orbital": {"eV": -0.41, "percent_on_the_guest": 3}, "lowest_empty_orbital": {"eV": 1.77, "percent_on_the_guest": 6}}, "+1": {"nearest_atoms_Å": {"P": [2.4, 2.4, 2.41, 2.41]}, "guest_off_its_site_Å": 0.1, "largest_move_of_a_host_atom_Å": 0.51, "the_cell's_moment_μB": 1, "moment_on_the_guest_μB": 0.05, "highest_filled_orbital": {"eV": 1.25, "percent_on_the_guest": 6}, "lowest_empty_orbital": {"eV": 1.88, "percent_on_the_guest": 6}}, "0": {"nearest_atoms_Å": {"P": [2.42, 2.43, 2.46, 2.54], "B": [2.98, 3.01, 3.02]}, "guest_off_its_site_Å": 0.37, "largest_move_of_a_host_atom_Å": 0.94, "the_cell's_moment_μB": 0, "highest_filled_orbital": {"eV": 1.01, "percent_on_the_guest": 7}, "lowest_empty_orbital": {"eV": 2.51, "percent_on_the_guest": 3}}}}, "DD-RSH-CAM": {"moments_and_shares": "Hirshfeld's and Voronoi's, in our DFT code", "nearest_atoms_of_the_replaced_atom_Å": {"P": [1.96, 1.96, 1.97, 1.97]}, "by_charge": {"+2": {"nearest_atoms_Å": {"P": [2.37, 2.37, 2.37, 2.37]}, "guest_off_its_site_Å": 0.09, "largest_move_of_a_host_atom_Å": 0.45, "the_cell's_moment_μB": 0, "highest_filled_orbital": {"eV": -0.4, "percent_on_the_guest": 3}, "lowest_empty_orbital": {"eV": 1.8, "percent_on_the_guest": 6}}, "+1": {"nearest_atoms_Å": {"P": [2.4, 2.4, 2.41, 2.41]}, "guest_off_its_site_Å": 0.11, "largest_move_of_a_host_atom_Å": 0.51, "the_cell's_moment_μB": 1, "moment_on_the_guest_μB": 0.04, "highest_filled_orbital": {"eV": 1.15, "percent_on_the_guest": 6}, "lowest_empty_orbital": {"eV": 1.89, "percent_on_the_guest": 5}}, "0": {"nearest_atoms_Å": {"P": [2.43, 2.44, 2.46, 2.54], "B": [2.99, 3.01, 3.02]}, "guest_off_its_site_Å": 0.37, "largest_move_of_a_host_atom_Å": 0.94, "the_cell's_moment_μB": 0, "highest_filled_orbital": {"eV": 0.94, "percent_on_the_guest": 7}, "lowest_empty_orbital": {"eV": 2.5, "percent_on_the_guest": 3}}}}}, "structure": {"host": {"relaxed_in": "r²SCAN", "relaxed_by": "our DFT code", "cell": {"a": 4.536}, "sites": [["B", "4a", 0, 0, 0], ["P", "4c", 0.25, 0.25, 0.25]], "starting_structure": "a measured one from the Crystallography Open Database"}, "defect_in_r²SCAN": {"supercell_vectors_Å": [[-6.804, 0.0, 6.804], [0.0, 6.804, 6.804], [-6.804, 6.804, 0.0]], "the_16_nearest_atoms_from_the_guest_by_charge_Å": {"+2": [["P", 1.4, -1.41, -1.29], ["P", -1.33, -1.34, 1.45], ["P", 1.33, 1.35, 1.45], ["P", -1.41, 1.42, -1.3], ["B", -0.01, -2.31, -2.22], ["B", 2.31, 0.0, -2.22], ["B", -2.32, 0.01, -2.22], ["B", 0.0, 2.33, -2.22], ["B", -2.31, -2.3, 0.09], ["B", 2.3, 2.31, 0.09], ["B", 2.31, -2.31, 0.12], ["B", -2.32, 2.32, 0.12], ["B", 2.29, -0.02, 2.4], ["B", 0.03, -2.3, 2.4], ["B", -2.3, 0.03, 2.39], ["B", -0.03, 2.31, 2.4]], "+1": [["P", -1.35, -1.34, 1.48], ["P", 1.33, 1.36, 1.48], ["P", 1.43, -1.44, -1.3], ["P", -1.44, 1.45, -1.29], ["B", -0.02, -2.31, -2.19], ["B", 2.31, 0.01, -2.19], ["B", -2.33, 0.01, -2.19], ["B", 0.0, 2.33, -2.19], ["B", 2.3, -2.3, 0.16], ["B", -2.32, -2.3, 0.13], ["B", 2.29, 2.32, 0.13], ["B", -2.32, 2.32, 0.16], ["B", 2.28, -0.01, 2.43], ["B", 0.01, -2.29, 2.42], ["B", -2.3, 0.03, 2.42], ["B", -0.04, 2.31, 2.42]], "0": [["P", -1.52, -1.09, 1.53], ["P", 1.09, 1.53, 1.54], ["P", -1.54, 1.55, -1.09], ["P", 1.47, -1.47, -1.46], ["B", 2.11, -2.11, 0.25], ["B", -0.22, -2.14, -2.11], ["B", 2.14, 0.22, -2.11], ["B", -2.5, 0.21, -2.08], ["B", -0.21, 2.51, -2.07], ["B", -2.5, -2.1, 0.23], ["B", -0.19, -2.09, 2.51], ["B", 2.09, 2.51, 0.23], ["B", 2.1, 0.2, 2.51], ["B", -2.48, 0.23, 2.51], ["B", -0.24, 2.49, 2.51], ["B", -2.5, 2.51, 0.25]]}}}, "notes": {"on all the methods": ["Charges from +2 to 0 were calculated, in a supercell of 54 atoms whose images lie 9.6 Å apart. There, at one mean-value k-point, away from Γ, VASP relaxed 32 defect structures with PBEsol, and then, with r²SCAN, the best at each charge that the defect held. A relaxation stops, often at its first step in the second functional, once it is predicted to gain under 4 meV more in the first or 8 meV in the second (16 after its first step), and that gain is counted. One that runs out of steps may have up to 50 meV left. The size correction (after Kumagai and Oba) uses a static permittivity of 8.8. Of the structures in PBEsol, 20 began from random distortions, at charges of +2, +1 and 0. Where PBEsol left other forms near the best there, the lowest few were relaxed in r²SCAN too. That stage found no clearly lower state that is counted.", "Spin–orbit coupling is left out, and could move a level in the 6p shell of Bi by half an eV or more, though hardly one in its 6s shell. No run was made at a negative charge, since the search stops where PBEsol shows no level of the defect's own for more electrons, so such a state isn't ruled out.", "Only the nearest neighbours are listed, so longer bonds may be left out.", "Every value leaves out spin–orbit coupling, which in r²SCAN hardly changes the host's gap.", "The host was relaxed with its symmetry kept. On a coarser k-mesh that both codes took, VASP's gap with the supercell's PAW files differs from our DFT code's in HSE06 by −0.009 eV (−0.5%), and in DD-RSH-CAM by +0.012 eV (+0.6%).", "DD-RSH-CAM's share of exact exchange comes from the electronic permittivity in r²SCAN, and wasn't made self-consistent. Fitted to the screening in the random-phase approximation on r²SCAN's bands, its inverse range is 1.42 Å⁻¹.", "The search can still miss a lower structure. In 91 settled defects of a random sample, twelve further random starting structures at each charge that they held lowered the least energy at some Fermi level by over 0.1 eV in 11, in r²SCAN's first supercell. The median of those falls was 0.4 eV (17% of the gap), and the largest 1.9 eV. Counting unstable charges too, 27 of 424 states fell by over 0.1 eV. This record's values include no such further random structures.", "To scale any error here, 0.1 eV is 5.1% of this crystal's gap in HSE06. The tests and other runs of ours that the methods' notes cite mostly used earlier builds of the programs."], "on r²SCAN": ["Aligned by the mean electrostatic potential, HSE06's valence-band top lies 0.38 eV below r²SCAN's, and its conduction-band bottom 0.14 eV above r²SCAN's, whose gap is 1.44 eV with the supercell's settings. Unless it is said below, a deep level stays put while those edges move, so its depth changes by that edge's shift.", "With r²SCAN, VASP also relaxed the states that are stable or nearly so in a larger supercell, of 128 atoms whose images lie 12.8 Å apart, and corrected them likewise. That changed their energies by −0.30 eV at +2, −0.37 eV at +1 and −0.36 eV at 0. In that cell they and the perfect crystal were last relaxed with four k-points in place of one, which by itself changed their energies by up to 0.05 eV. The results include those changes, while the structures and the relaxation that follows a capture are the first cell's. Any other charge takes the change of the nearest one that was repeated. Counting from the valence-band top, the first cell alone gave (+2/+1) at 0.83 eV; (+1/0) at 1.32 eV. A still larger cell might move the formation energy by up to as much again, either way.", "At a charge of +2, it has 4 P at 2.38 Å, where B had 4 P at 1.96 Å. At a charge of +1, with one unpaired electron and 62% of the atoms' spin on four P, it has 4 P at 2.41 Å, where B had 4 P at 1.96 Å. At a charge of 0, it has 4 P at 2.42 to 2.53 Å, where B had 4 P at 1.96 Å, and lies 0.4 Å off the site, and one P atom has moved 0.9 Å away from the defect's site, and two P have formed a bond of 2.53 Å.", "At a charge of +2 the defect can capture an electron from the conduction-band bottom, which frees 1.20 eV. The atoms then move, by 0.7 amu^½ Å in mass-weighted distance, and give 0.08 eV to phonons, so the emission peaks at 1.12 eV. They relax too little within the cell for the phonons' energy to be told from noise, but by a classical estimate the band is 0.15 eV wide at half its height at 300 K. As it came, that energy is 61 meV, for a Huang–Rhys factor of 1.3, which is only for information. The two states' parabolas cross 3.9 eV up, which is the classical barrier to capture without light. Any error in HSE06's gap passes into these energies. With so little relaxation the barrier can't be told from noise either. In our tests of an earlier version of this method in GaN, emission peaks were 0.15 to 0.9 eV too low, or 4 to 26% of its gap.", "The supercell's shape and volume were held, and the strain around this Bi reaches its images, so the formation energies may be too high or too low.", "The size correction reaches 1.7 eV in the first supercell, so the energy at a charge of +2 is less sure.", "The chemical potentials rest on energies at 0 K in r²SCAN, by our DFT code, of the elements, the host and any competing phases, each relaxed within its symmetry and searched for lower magnetic states in small cells. Those phases were picked from lists of known and predicted crystals by earlier calculations and learned potentials' estimates, so one may have been missed. Unmeasured cells that seem to be only the host with a little of the guest weren't counted."], "on HSE06": ["Our DFT code then relaxed the perfect cell and three of the defect's structures in HSE06, on the same lattice. The perfect cell's atoms hardly moved. The valence-band top is the perfect cell's highest level, moved by HSE06's step from its k-point to the true top, and the gap of 2.0 eV is HSE06's by our DFT code.", "At each structure's end our DFT code searched for a lower electronic state, with the net spin free. The atoms were held in that search, so it can miss a state that is lower only once they have moved. For the states that count it found none more than 0.03 eV lower.", "With r²SCAN, VASP also relaxed the states that are stable or nearly so in a larger supercell, of 128 atoms whose images lie 12.8 Å apart, and corrected them likewise. That changed their energies by −0.30 eV at +2, −0.37 eV at +1 and −0.36 eV at 0. In that cell they and the perfect crystal were last relaxed with four k-points in place of one, which by itself changed their energies by up to 0.05 eV. HSE06 wasn't run in that cell, and its energies at those charges are given the same changes. Any other charge takes the change of the nearest one that was repeated.", "As the Fermi level rises through the gap, the defect's charge goes from +2 to +1, then 0. (+2/+1) lies 0.83 eV above the valence-band top and 1.13 eV below the conduction-band bottom. (+1/0) lies 1.30 eV above the valence-band top and 0.66 eV below the conduction-band bottom. No negative state was found to be stable in the gap.", "Counting from the valence-band top, the study from r²SCAN's energies, in the same gap, has (+2/+1) at 0.76 eV; (+1/0) at 1.33 eV.", "At a charge of +2, it has 4 P at 2.37 Å, where B had 4 P at 1.96 Å. At a charge of +1, with one unpaired electron and 40% of the atoms' spin on four P and one Bi, it has 4 P at 2.40 Å, where B had 4 P at 1.96 Å. At a charge of 0, it has 4 P at 2.42 to 2.54 Å, where B had 4 P at 1.96 Å, and lies 0.4 Å off the site, and one P atom has moved 0.9 Å away from the defect's site, and two P have formed a bond of 2.54 Å.", "The defect's own relaxation in HSE06 gained 0.01 eV at +2, 0.01 eV at +1 and 0.01 eV at 0.", "At a charge of +2 the defect can capture an electron from the conduction-band bottom, which frees 1.13 eV. The atoms then move, by 0.6 amu^½ Å in mass-weighted distance, and give 0.10 eV to phonons, so the emission peaks at 1.04 eV. By the forces that set off that motion, the phonons' mean energy is 63 meV, and so the Huang–Rhys factor is 1.5. That makes the band 0.18 eV wide at half its height in the cold, and 0.20 eV at 300 K. The two states' parabolas cross 2.8 eV up, which is the classical barrier to capture without light. Any error in HSE06's gap passes into these energies. Stiff modes rule the phonons' mean energy, so the Huang–Rhys factor is a lower bound. This hybrid's light, as it's calculated here, wasn't checked against measurement."], "on DD-RSH-CAM": ["Our DFT code then relaxed the perfect cell and three of the defect's structures in DD-RSH-CAM, on the same lattice. The perfect cell's atoms hardly moved. The valence-band top is the perfect cell's highest level, moved by DD-RSH-CAM's step from its k-point to the true top, and the gap of 2.0 eV is DD-RSH-CAM's by our DFT code. DD-RSH-CAM's share of exact exchange falls from 100% at short range to 11% at long range, which is the inverse of the crystal's electronic permittivity, and is half way between at 0.3 Å.", "At each structure's end our DFT code searched for a lower electronic state, with the net spin free. The atoms were held in that search, so it can miss a state that is lower only once they have moved. For the states that count it found none more than 0.03 eV lower.", "With r²SCAN, VASP also relaxed the states that are stable or nearly so in a larger supercell, of 128 atoms whose images lie 12.8 Å apart, and corrected them likewise. That changed their energies by −0.30 eV at +2, −0.37 eV at +1 and −0.36 eV at 0. In that cell they and the perfect crystal were last relaxed with four k-points in place of one, which by itself changed their energies by up to 0.05 eV. DD-RSH-CAM wasn't run in that cell, and its energies at those charges are given the same changes. Any other charge takes the change of the nearest one that was repeated.", "As the Fermi level rises through the gap, the defect's charge goes from +2 to +1, then 0. (+2/+1) lies 0.79 eV above the valence-band top and 1.16 eV below the conduction-band bottom. (+1/0) lies 1.28 eV above the valence-band top and 0.67 eV below the conduction-band bottom. No negative state was found to be stable in the gap.", "Counting from the valence-band top, the study from r²SCAN's energies, in HSE06's gap of 2.0 eV, has (+2/+1) at 0.76 eV; (+1/0) at 1.33 eV. That puts (+2/+1) 1.20 eV and (+1/0) 0.63 eV below HSE06's conduction-band bottom.", "At a charge of +2, it has 4 P at 2.37 Å, where B had 4 P at 1.96 Å. At a charge of +1, with one unpaired electron and 38% of the atoms' spin on four P and one Bi, it has 4 P at 2.41 Å, where B had 4 P at 1.96 Å. At a charge of 0, it has 4 P at 2.43 to 2.54 Å, where B had 4 P at 1.96 Å, and lies 0.4 Å off the site, and one P atom has moved 0.9 Å away from the defect's site, and two P have formed a bond of 2.54 Å.", "The defect's own relaxation in DD-RSH-CAM gained 0.01 eV at +2, 0.00 eV at +1 and 0.01 eV at 0.", "At a charge of +2 the defect can capture an electron from the conduction-band bottom, which frees 1.16 eV. The atoms then move, by 0.6 amu^½ Å in mass-weighted distance, and give 0.09 eV to phonons, so the emission peaks at 1.07 eV. They relax too little within the cell for the phonons' energy to be told from noise, but by a classical estimate the band is 0.16 eV wide at half its height at 300 K. As it came, that energy is 62 meV, for a Huang–Rhys factor of 1.5, which is only for information. The two states' parabolas cross 3.1 eV up, which is the classical barrier to capture without light. Any error in DD-RSH-CAM's gap passes into these energies. With so little relaxation the barrier can't be told from noise either. This hybrid's light, as it's calculated here, wasn't checked against measurement."]}, "run_times": ["HSE06 single point, with a search for lower states, in our DFT code, 2 runs (54 atoms): 39 to 50 s each on 8 vCPUs (AMD EPYC).", "HSE06 relaxation, with a search for lower states, in our DFT code, 4 runs (54 atoms): 28 to 140 s each on 8 vCPUs (AMD EPYC).", "HSE06 band edges of the host in our DFT code (2 atoms): 4 s on 16 vCPUs (AMD EPYC).", "DD-RSH-CAM single point, with a search for lower states, in our DFT code, 2 runs (54 atoms): 41 to 66 s each on 8 vCPUs (AMD EPYC, Intel Xeon).", "DD-RSH-CAM relaxation, with a search for lower states, in our DFT code, 4 runs (54 atoms): 19 to 136 s each on 8 vCPUs (AMD EPYC, Intel Xeon).", "DD-RSH-CAM band edges of the host in our DFT code (2 atoms): 5 s on 16 vCPUs (AMD EPYC).", "HSE06 single point of a reference in our DFT code, 2 runs (2 to 12 atoms): 16 to 18 s each on 8 vCPUs (AMD EPYC).", "r²SCAN single point, with a search for lower states, in our DFT code, 4 runs (54 atoms): 22 to 87 s each on 8 vCPUs (AMD EPYC, Intel Xeon).", "r²SCAN single point of a reference in our DFT code, 2 runs (2 to 12 atoms): 4 s each on 8 vCPUs (AMD EPYC).", "G₀W₀ of the host in our DFT code (2 atoms): 6 s on 16 vCPUs (AMD EPYC).", "G₀W₀ of a doped supercell in our DFT code, 2 runs (54 atoms): 19 to 28 s each on 16 vCPUs (AMD EPYC)."]}